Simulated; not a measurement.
{"formula": "UO2Cl2", "space_group": "Pnma", "property": "point defect", "of": {"defect": "interstitial U"}, "method": {"name": "HSE06 supercell at one k-point, with the atoms held where r²SCAN left them after a search in PBEsol, and corrected for its size", "program": "VASP 6.6.1, with our DFT code for the band gap and the permittivities, and pydefect 0.10.1 for the correction"}, "notes": ["Charges from +6 to 0 were calculated, in a supercell of 60 atoms whose images lie 10.3 Å apart. There, at one mean-value k-point, away from Γ, VASP relaxed 31 defect structures with PBEsol, and then, with r²SCAN, the best at each charge that the defect held. A relaxation stops, often at its first step in the second functional, once it is predicted to gain under 4 meV more in the first or 8 meV in the second, and that gain is counted. One that runs out of steps may have up to 50 meV left. The size correction (after Kumagai and Oba) uses a static permittivity of 5.3 to 14.3 by axis.", "Only its likeliest places were calculated, so a lower one may have been missed.", "The remaining notes are on the crystal's structure and ground state.", "Where empty 5f levels set the gap, that in r²SCAN can be far narrower than a hybrid functional's, and we haven't tested it against measurement.", "With spin–orbit coupling a gap in r²SCAN is usually too narrow, so it needn't be nearer the real one than the gap without."], "caution": "Some of these results are doubtful; see the notes after them.", "values": {"stable_charges": null, "transition_levels": null}, "structure": {"cell": {"a": 5.792, "b": 8.471, "c": 8.79}, "sites": [["U", "4c", 0.0665, 0.25, 0.0699], ["O", "4c", 0.2999, 0.25, 0.9449], ["O", "4c", 0.3334, 0.25, 0.2908], ["Cl", "8d", 0.1824, 0.558, 0.1256]], "relaxed_in": "r²SCAN", "starting_structure": "a measured one from the Crystallography Open Database"}, "ground_state": {"method": "r²SCAN", "program": "our DFT code", "energy_above_hull_meV_per_atom": 0, "magnetic_order": "none"}, "notes_on_the_results": {"notes": ["VASP then ran HSE06 on six of the defect's structures and on the perfect cell, with the atoms held. Those are the states that were stable in r²SCAN or might become so, with any other spin that lay lowest in PBEsol but that neither of the two could hold, and the hybrid hasn't tested any other charge. The valence-band top is the perfect cell's highest level, moved by r²SCAN's step from its k-point to the true top, and the gap of 3.4 eV is HSE06's by our DFT code. These values leave out spin–orbit coupling, which narrows the ground state's gap by 0.34 eV.", "Its levels in HSE06 aren't settled, since not every run finished soundly.", "Counting from the valence-band top, the study from r²SCAN's energies, in the same gap, has (+4/+3) at 0.51 eV; (+3/+2) at 1.05 eV; (+2/+1) at 1.82 eV; (+1/0) at 2.14 eV.", "These further numbers aren't settled. By HSE06's own states, at +5, +4, +3, +2 and +1, (+4/+3) lies 0.32 eV above the valence-band top, (+3/+2) lies 0.71 eV above the valence-band top and (+2/+1) lies 1.51 eV below the conduction-band bottom."], "on_the_method": {"known_error": "This sort of defect wasn't checked systematically, but donors' levels deeper than 0.1 eV were 0.3 eV from measured ones on average, and anion vacancies' 0.5 eV."}}, "run_times": {"this_property": ["Our DFT code, r²SCAN single point (20 atoms, 24 k-points): 41 s on 4 vCPUs (AMD EPYC).", "Our DFT code, HSE06 single point with band energies (20 atoms, 36 k-points, bands at 3 k-points): 5.5 min on 16 vCPUs (Intel Xeon).", "Our DFT code, r²SCAN single point with band energies (20 atoms, 54 k-points, bands at 4 k-points): 10 s on 4 vCPUs (AMD EPYC).", "Our DFT code, r²SCAN DFPT Γ-point phonons, permittivity and Born charges with their ground state (20 atoms, 54 k-points, 96-point k-mesh for the field's response in a reduced basis): 18 min on 16 vCPUs (Intel Xeon).", "pydefect, finite-size charge corrections, 37 runs: 2 to 3 s each on 4 vCPUs, summing to 86 s.", "Its runs, timed or not, include those on the perfect crystal, and the semilocal search for the defect's structures."]}}